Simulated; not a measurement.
{"formula": "FeRh4Zn2Ga", "space_group": "P4/mmm", "property": "optical response and colour of a metal", "method": {"name": "r²SCAN", "program": "dft", "known_error": "In our tests on 21 metals, its reflectance near 633 nm missed the measured one by 4 percentage points in the median, but by 19 to 28 in copper, TiN and AuAl₂, and in an earlier test by 38 in VN."}, "notes": ["The spectrum is that of independent particles, without local fields or spin–orbit coupling. The free electrons' damping isn't calculated, but taken as 0.1 eV. The transitions between bands are smeared by 0.1 eV, and their lifetimes, which would smooth peaks and dips, are left out.", "A reflectance is a flat surface's at normal incidence, and the colour is that of its mirror reflection in daylight. They and ε are means over polarisations. The film is free-standing and has that mean ε, and the sunlight is AM1.5G. The sphere is far smaller than the wavelength, and a value for a range is a mean over photon energy.", "These are the figures of the magnetic order that is given, and can change much with that order. The plasma energy and colour can be far off if the moments are false.", "The lowest plasmon is taken as the first energy at which ε₁ rises through zero with an ε₂ under 2, or under 5 if that zero is sharp. The strongest peak of energy loss can lie far higher. Over 8 eV ε₁ often grazes zero, so the plasmon can be many eV wide, and another zero could have counted. Its energy hasn't been tested against measurement.", "The remaining notes are on the crystal's structure and ground state.", "r²SCAN puts the magnetic metals Cr, Fe and Co too low in energy beside many of their compounds, so one that has been made can seem unstable, most of all where that element is among its competing phases.", "r²SCAN can give a metal moments that are too large, or that the real one lacks, and can choose the wrong order."], "structure": {"cell": {"a": 4.22, "c": 5.978}, "sites": [["Fe", "1a", 0, 0, 0], ["Rh", "4i", 0, 0.5, 0.251], ["Zn", "1b", 0, 0, 0.5], ["Zn", "1c", 0.5, 0.5, 0], ["Ga", "1d", 0.5, 0.5, 0.5]], "relaxed_in": "r²SCAN", "starting_structure": "a calculated one from the Open Quantum Materials Database"}, "values": {"unscreened_plasma_energy_of_free_electrons_eV": 5.05, "least_unscreened_plasma_energy_over_polarisations_eV": 4.99, "polarisation_of_plasmon_and_onset": "none, as they are those of the mean ε", "lowest_plasmon_eV": 16.51, "interband_onset_eV": null, "reflectance_percent": {"450 nm": 57, "550 nm": 55, "633 nm": 55, "650 nm": 55}, "permittivity_at_633_nm": {"ε1": 2.2, "ε2": 24}, "interband_ε2": {"0.5 eV": 19, "0.75 eV": 19, "1 eV": 24, "1.25 eV": 26, "1.5 eV": 24, "2 eV": 23, "3 eV": 15, "5 eV": 6.0}, "colour_CIELAB": {"L*": 79, "a*": -1, "b*": -1, "C*": 1}, "sunlight_absorbed_by_an_opaque_piece_percent": 42, "daylight_through_a_10_nm_film_percent": 19, "width_of_hyperbolic_range_eV": 0.0, "absorption_of_a_small_sphere_in_water_um2_per_um3": {"400 to 700 nm": 13, "700 to 1350 nm": 5.2}, "mean_interband_ε2_from_800_to_2500_nm": 23}, "ground_state": {"method": "r²SCAN", "program": "dft", "energy_above_hull_meV_per_atom": 12, "magnetic_order": "ferromagnetic"}, "notes_on_the_results": {"notes": ["The free electrons' plasma energy is 5.05 eV (5.1 across c and 5.0 along c). The mean ε₁ first rises through zero at 1.00 eV, but with an ε₂ of 27 that is too damped to count as a plasmon. The lowest zero that is sharp, or has little loss, is the plasmon at 16.51 eV.", "Up to 8 eV, the mean ε₂ of the transitions between bands has a local peak of 26 at 1.3 eV. It is already over 1 at 0.3 eV, the lowest energy that is looked at, so no onset is given. A clear window, in which it stays under 1 just above the plasmon, is looked for only where the plasmon lies under 5 eV.", "At 633 nm, depending on the polarisation, it reflects 56% across c and 53% along c, a contrast of 3 points.", "The absorption of a small sphere of it in water has no strong, clear peak between 0.5 and 5 eV, but rises to 70 μm² per μm³ by 5 eV. The sphere's plasmon needs ε₁ near −3.5 and a small ε₂.", "From 6.17 eV to 6.52 eV, ε₁ is negative for one polarisation and positive for another, and that is the widest of several such stretches. But to count as hyperbolic it has to be larger in size than ε₂ in both, and no such range is 0.05 eV wide. Within that stretch it comes nearest at 6.32 eV, where ε is 0.54 + 5.6i across c and −0.58 + 5.9i along c."]}, "run_times": {"this_property": ["r²SCAN single point with independent-particle optics (8 atoms, 1,152 k-points, 59 empty bands, k·p interpolation between the k-points, spin-polarised): 36 min on 16 vCPUs (AMD EPYC)."]}}